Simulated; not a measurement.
{"formula": "Rb3Ta(O2)4", "space_group": "I-42m", "property": "band gap under pressure", "method": {"name": "r²SCAN, from cells of slightly less and more volume with the shape and atoms relaxed, at 0 K", "program": "dft", "known_error": "In our tests of r²SCAN on nine mostly stiff crystals without moments, the gap's dE/d ln V was on average 1.0 eV from the measured one and its dE/dP 7 meV per GPa, though a soft crystal's error per GPa can be many times that."}, "notes": ["The slopes leave out spin–orbit coupling, which can change them.", "The remaining notes are on the crystal's structure and ground state.", "In a wide-gap oxide of Ti, V, Nb, Ta, Mo or W, the gap in r²SCAN is typically 0 to 15% below the measured edge of absorption, by our tests."], "values": {"gap_slope_with_pressure_meV_per_GPa": 66.6, "gap_slope_with_log_volume_eV": -2.21, "least_direct_gap_slope_with_log_volume_eV": -2.51, "hydrostatic_bulk_modulus_GPa": 33.1}, "structure": {"cell": {"a": 7.096, "c": 7.977}, "sites": [["Rb", "2a", 0, 0, 0], ["Rb", "4d", 0, 0.5, 0.25], ["Ta", "2b", 0, 0, 0.5], ["O", "8i", 0.135, 0.135, 0.3153], ["O", "8i", 0.2045, 0.2045, 0.4809]], "relaxed_in": "r²SCAN", "starting_structure": "a calculated one from the Materials Project"}, "ground_state": {"method": "r²SCAN", "program": "dft", "energy_above_hull_meV_per_atom": 96, "band_gap_eV": 3.93, "band_gap_with_spin_orbit_eV": 3.92, "magnetic_order": "none"}, "notes_on_the_results": {"notes": ["With 2% less and more volume (steps of 0.02 in ln V), and the shape and atoms relaxed, the pressure changes by +0.71 and −0.62 GPa, which is a bulk modulus of 33.1 GPa. Each 1% of volume changes a by 0.24% and c by 0.52%.", "The r²SCAN gap changes by +45 meV when squeezed and by −43 meV when stretched, so dE/d ln V is −2.21 eV and dE/dP is 66.6 meV per GPa.", "The least direct gap changes by +51 meV when squeezed and by −49 meV when stretched, so its dE/d ln V is −2.51 eV and its dE/dP is 76.0 meV per GPa."]}, "run_times": {"this_property": ["r²SCAN relaxation in a fixed cell, 7 runs (12 atoms, 192 k-points): from 4 s (1 step) to 16 s (2 steps) on 16 vCPUs, summing to 74 s.", "r²SCAN single point with band energies, 3 runs (12 atoms, 75 k-points, bands at 40 k-points): 18 to 20 s each on 4 vCPUs (Intel Xeon), summing to 58 s.", "Together these used 24 vCPU-minutes."]}}